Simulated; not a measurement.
{"formula": "ZnSc2O4", "space_group": "Fd-3m", "property": "point defect", "of": {"defect": "O vacancy"}, "method": {"name": "HSE06 supercell at one k-point, with the atoms held where r²SCAN left them after a search in PBEsol, and corrected for its size", "program": "VASP 6.6.1, with our DFT code for the band gap and the permittivities, and pydefect 0.10.1 for the correction", "known_error": "Seven anion vacancies' levels were 0.5 eV from measured ones on average."}, "notes": ["Charges from +2 to 0 were calculated, in a supercell of 84 atoms whose images lie 10.7 Å apart. There, at one mean-value k-point, away from Γ, VASP relaxed six defect structures with PBEsol, and then, with r²SCAN, the best at each charge that the defect held. A relaxation stops, often at its first step in the second functional, once it is predicted to gain under 4 meV more in the first or 8 meV in the second, and that gain is counted. One that runs out of steps may have up to 50 meV left. The size correction (after Kumagai and Oba) uses a static permittivity of 15.5.", "The remaining notes are on the crystal's structure and ground state.", "The gap in r²SCAN is typically 20 to 30% too narrow, by our tests."], "caution": "Some of these results are doubtful; see the notes after them.", "values": {"host_band_gap_eV": 4.88, "stable_charges": [2, 1, 0], "further_charges_may_be_stable": true, "transition_levels": [{"charges": "+2/+1", "above_valence_band_eV": 3.18, "below_conduction_band_eV": 1.7}, {"charges": "+1/0", "above_valence_band_eV": 3.28, "below_conduction_band_eV": 1.6}]}, "structure": {"origin_choice": 2, "cell": {"a": 8.727}, "sites": [["Zn", "8a", 0.125, 0.125, 0.125], ["Sc", "16d", 0.5, 0.5, 0.5], ["O", "32e", 0.2587, 0.2587, 0.2587]], "relaxed_in": "r²SCAN", "starting_structure": "a calculated one from the Open Quantum Materials Database"}, "ground_state": {"method": "r²SCAN", "program": "our DFT code", "energy_above_hull_meV_per_atom": 41, "magnetic_order": "none"}, "notes_on_the_results": {"notes": ["VASP then ran HSE06 on three of the defect's structures and on the perfect cell, with the atoms held. Those are the states that were stable in r²SCAN or might become so, and the hybrid hasn't tested any other charge. The valence-band top is the perfect cell's highest level, moved by r²SCAN's step from its k-point to the true top, and the gap of 4.9 eV is HSE06's by our DFT code.", "As the Fermi level rises through the gap, the defect's charge goes from +2 to +1, then 0. (+2/+1) lies 3.18 eV above the valence-band top and 1.70 eV below the conduction-band bottom. (+1/0) lies 3.28 eV above the valence-band top and 1.60 eV below the conduction-band bottom. No negative state was found to be stable in the gap.", "Counting from the valence-band top, the study from r²SCAN's energies, in the same gap, has (+2/+1) at 3.09 eV; (+1/0) at 3.24 eV.", "At a charge of +2, its nearest Zn (at first 2.02 Å away) moves about 0.65 Å outwards, and its 3 nearest Sc (at first 2.11 Å away) move about 0.25 Å outwards. At a charge of +1, with one unpaired electron and 66% of the atoms' spin on three Sc and one Zn, its nearest Zn (at first 2.02 Å away) moves about 0.15 Å outwards, and its 3 nearest Sc (at first 2.11 Å away) move about 0.1 Å outwards. At a charge of 0, its nearest Zn (at first 2.02 Å away) moves about 0.45 Å inwards, and its 3 nearest Sc (at first 2.11 Å away) move about 0.05 Å outwards.", "No run was made at a negative charge, since the search stops where PBEsol shows no level of the defect's own for more electrons, so such a state isn't ruled out.", "The charge +1 is stable by only 0.05 eV, which is within this method's error, so it may not be stable at all. HSE06 often makes so wide a gap too narrow, by a few tenths of an eV or, in the widest, by over 2 eV, so levels may lie further from one edge or both than is given, and one just inside the true gap may be missed."]}, "run_times": {"this_property": ["Our DFT code, r²SCAN single point (14 atoms, 4×4×4 k-mesh): 3 s on 4 vCPUs (AMD EPYC 9R45).", "Our DFT code, HSE06 single point (14 atoms, 3×3×3 k-mesh): 9 s on 16 vCPUs (AMD EPYC).", "Our DFT code, r²SCAN single point with band energies (14 atoms, 5×5×5 k-mesh, bands at 4 k-points): 6 s on 4 vCPUs (Intel Xeon Platinum 8375C).", "Our DFT code, r²SCAN DFPT Γ-point phonons, permittivity and Born charges with their ground state (14 atoms, 4×4×4 k-mesh, further k-points of its own for the field's response): 87 s on 4 vCPUs (Intel Xeon Platinum 8375C).", "pydefect, finite-size charge corrections, 8 runs: 2 to 3 s each on 4 vCPUs (AMD EPYC), summing to 22 s.", "Its runs, timed or not, include those on the perfect crystal, and the semilocal search for the defect's structures."]}}